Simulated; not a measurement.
{"formula": "Mn3C", "space_group": "Pnma", "property": "a calculation that gave no result", "of": {"calculation": "magnetocrystalline anisotropy", "settings": {"functional": "r2SCAN", "self-consistent": false}}, "method": {"name": "magnetocrystalline anisotropy, for the crystal as relaxed in r²SCAN", "program": "dft"}, "notes": ["The remaining notes are on the crystal's structure and ground state.", "A real form can lie above another if it is made at high pressure or temperature. DFT can also misrank two forms, as r²SCAN puts rutile above anatase, and hcp Co above bcc.", "r²SCAN can give a metal moments that are too large, or that the real one lacks, and can choose the wrong order."], "caution": "The crystal's structure or ground state is in some doubt; see the notes after the results.", "structure": {"cell": {"a": 5.211, "b": 7.033, "c": 4.684}, "sites": [["Mn", "4c", 0.0439, 0.25, 0.1677], ["Mn", "8d", 0.1744, 0.0701, 0.6677], ["C", "4c", 0.3748, 0.25, 0.9337]], "relaxed_in": "r²SCAN", "starting_structure": "a calculated one from the Materials Project"}, "ground_state": {"method": "r²SCAN", "program": "dft", "energy_above_hull_meV_per_atom": 98, "magnetic_order": "ferrimagnetic", "kind_of_order_is_decided_in_this_method": false}, "notes_on_the_results": {"notes": ["The anisotropy is not settled, since the spins' response to spin–orbit coupling comes out unstable. An unstable response may be the method's fault, or the calculated collinear order may be no minimum.", "The remaining notes are on the crystal's structure and ground state.", "Another structure of this formula, one built by analogy with a form of Fe₃C, in space group P6_322, lies 29 meV per atom below the crystal.", "The magnetic order is undecided, since the lowest states are too close to rank with confidence."]}, "run_times": {"this_calculation": ["r²SCAN single point with force-theorem magnetic anisotropy, stopped by an error, 3 runs (16 atoms, 256 k-points, spin-polarised): 63 s to 3.2 min each on 16 vCPUs (AMD EPYC), summing to 5.8 min."]}}